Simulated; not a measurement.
{"formula": "Ca3Ga2N4", "space_group": "C2/c", "property": "point defect", "of": {"defect": "Ga on Ca's site", "site": ["Ca", "4e", 0, 0.1016, 0.25]}, "method": {"name": "r²SCAN supercell at one k-point, searched from several starting structures in PBEsol, corrected for its size, and set against HSE06's band edges", "program": "VASP 6.6.1, with our DFT code for the band edges and the permittivity, and pydefect 0.10.1 for the correction", "known_error": "This sort of defect wasn't checked systematically, but donors' levels deeper than 0.1 eV were 0.4 eV from measured ones on average, and anion vacancies' 0.6 eV; formation energies were 0.5 eV off for Schottky and Frenkel pairs, nearly all in halides, and a like calculation of neutral oxygen vacancies was 0.8 eV off."}, "notes": ["N₂ is taken as no richer than at 1000 K and 1 bar, and all else is at 0 K.", "The remaining notes are on the crystal's structure and ground state.", "The gap in r²SCAN is typically 20 to 30% too narrow, by our tests."], "values": {"host_band_gap_eV": 3.18, "stable_charges": [1, 0, -1], "transition_levels": [{"charges": "+1/0", "above_valence_band_eV": 2.07, "below_conduction_band_eV": 1.11}, {"charges": "0/-1", "above_valence_band_eV": 2.15, "below_conduction_band_eV": 1.03}], "formation_energy_with_fermi_level_at_valence_band_top_eV": {"+1": 0.56, "0": 2.62, "-1": 4.77}, "formation_energy_with_fermi_level_in_mid_gap_eV": 2.15, "growth_for_these_energies": {"favours_the_defect": "most", "chemical_potentials_from_elements_at_0_K_eV": {"Ga": -0.4, "Ca": -1.16}, "in_equilibrium_with": ["N₂ gas at 1000 K and 1 bar", "solid CaGaN from the Materials Project"]}, "opposite_growth": {"chemical_potentials_from_elements_at_0_K_eV": {"Ga": -0.6, "Ca": -1.02}, "in_equilibrium_with": ["N₂ gas at 1000 K and 1 bar", "solid Ca₃GaN₃ from the Materials Project"], "adds_to_formation_energy_eV": 0.35}, "unpaired_electrons": {"+1": 0, "0": 1, "-1": 0}, "capture_of_a_carrier": {"charge_before": 0, "captures": "hole", "zero_phonon_line_eV": 2.07, "relaxation_energy_eV": 0.8, "mean_phonon_energy_meV": 49, "huang_rhys_factor": 16.3, "classical_barrier_to_nonradiative_capture_eV": 0.5, "emission_peak_if_radiative_eV": 1.26, "emission_width_at_300_K_eV": 0.54}}, "structure": {"cell": {"a": 10.628, "b": 8.321, "c": 5.553, "beta": 91.19}, "sites": [["Ca", "4e", 0, 0.1016, 0.25], ["Ca", "8f", 0.1163, 0.3647, 0.5449], ["Ga", "8f", 0.203, 0.1192, 0.9054], ["N", "8f", 0.1178, 0.325, 0.0185], ["N", "8f", 0.158, 0.0812, 0.568]], "relaxed_in": "r²SCAN", "starting_structure": "a measured one from the Crystallography Open Database"}, "ground_state": {"method": "r²SCAN", "program": "our DFT code", "energy_above_hull_meV_per_atom": 0, "magnetic_order": "none"}, "notes_on_the_results": {"notes": ["Charges from +1 to −1 were calculated, in a supercell of 72 atoms whose images lie 10.0 Å apart. There, at one mean-value k-point, away from Γ, VASP relaxed ten defect structures with PBEsol, and then, with r²SCAN, the best at each charge that the defect held. A relaxation stops, often at its first step in the second functional, once it is predicted to gain under 4 meV more in the first or 8 meV in the second, and that gain is counted. One that runs out of steps may have up to 50 meV left. The size correction (after Kumagai and Oba) uses a static permittivity of 16 to 23 by axis. Of two sites it is on the one that is lowest at a charge of +1, by 0.75 eV in PBEsol. Its other charges were started only there, and on another site its levels may differ.", "Aligned by the mean electrostatic potential, HSE06's valence-band top lies 0.49 eV below r²SCAN's, and its conduction-band bottom 0.14 eV above r²SCAN's, whose gap is 2.55 eV with the supercell's settings. Unless it is said below, a deep level stays put while those edges move, so its depth changes by that edge's shift.", "At a charge of +1, it has 4 N at 2.02 to 2.25 Å and 2 Ga at 2.90 Å, where Ca had 6 N at 2.42 to 2.60 Å and 2 Ga at 2.92 Å (of which 2 N are now 2.94 Å away), and lies 0.4 Å off the site. At a charge of 0, with one unpaired electron and 38% of the atoms' spin on one Ga, it has 4 N at 2.09 to 2.42 Å and 2 Ga at 2.89 Å, where Ca had 6 N at 2.42 to 2.60 Å and 2 Ga at 2.92 Å (of which 2 N are now 3.06 Å away), and lies 0.4 Å off the site. At a charge of −1, it has 4 N at 2.28 to 2.55 Å and 2 Ga at 2.87 Å, where Ca had 6 N at 2.42 to 2.60 Å and 2 Ga at 2.92 Å (of which 2 N are now 3.06 Å away), and lies 0.3 Å off the site.", "At a charge of 0 the defect can capture a hole from the valence-band top, which frees 2.07 eV. The atoms then move, by 2.2 amu^½ Å in mass-weighted distance, and give 0.80 eV to phonons, so the emission peaks at 1.26 eV. Of that relaxation, 0.23 eV is the correction for the cell's size, mostly for the ions' polarisation beyond it. The motion and its forces are only those within the cell. By the forces that set off that motion, the phonons' mean energy is 49 meV, and so the Huang–Rhys factor is 16. That makes the band 0.47 eV wide at half its height in the cold, and 0.54 eV at 300 K. The two states' parabolas cross 0.50 eV up, which is the classical barrier to capture without light. Any error in HSE06's gap passes into these energies. Stiff modes rule the phonons' mean energy, so the Huang–Rhys factor is a lower bound. In our tests in GaN, this method's emission peaks were 0.15 to 0.9 eV too low.", "The charge 0 is stable by only 0.04 eV, which is within this method's error, so it may not be stable at all. Places off the site weren't searched at a charge of +1, and so small an ion may lie lower at one. Only the nearest neighbours are listed, so longer bonds may be left out. HSE06 often makes so wide a gap too narrow, by a few tenths of an eV or, in the widest, by over 2 eV, so levels may lie further from one edge or both than is given, and one just inside the true gap may be missed. The edges' error also passes into the formation energies of charged states, and of those with a shallow or localised carrier."]}, "run_times": {"this_property": ["Our DFT code, r²SCAN single point (18 atoms, 36 k-points): 9 s on 4 vCPUs (AMD EPYC).", "Our DFT code, HSE06 single point (18 atoms, 36 k-points): 60 s on 16 vCPUs (AMD EPYC).", "Our DFT code, r²SCAN single point with band energies (18 atoms, 90 k-points, bands at 4 k-points): 18 s on 4 vCPUs (AMD EPYC).", "Our DFT code, r²SCAN DFPT Γ-point phonons, permittivity and Born charges with their ground state (18 atoms, 72 k-points, further k-points of its own for the field's response): 47 s on 16 vCPUs (AMD EPYC).", "pydefect, finite-size charge corrections, 11 runs: 2 to 4 s each on 4 vCPUs, summing to 28 s.", "Its runs, timed or not, include those on the perfect crystal, and any on an element, but not those behind its hull of competing phases."]}}